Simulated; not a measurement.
{"formula": "BaPdAl3", "space_group": "I4mm", "property": "Bader charges", "method": {"name": "r²SCAN, with Bader's analysis of the density", "program": "our DFT code", "known_error": "In our tests on over 100 crystals, our DFT code's and VASP's mean charges of an element differed by 0.01 e in the median, and by about 0.3 e at most, in perchlorates, where our DFT code's match a calculation with all the electrons."}, "notes": ["Sites are numbered by element in the order of the structure's list, and are given only where an element's atoms differ by 0.05 e or more.", "A Bader charge is not an oxidation state: in a salt it's usually smaller, and in an alloy it also counts how the atoms share the space.", "Our own script averages the atoms' charges, and gives any maximum of the density on a bond between two like atoms of a non-metal or metalloid to those atoms.", "Electrons between the atoms, as in an electride, count as an atom's unless the density has a maximum there."], "values": {"mean_charges_e": {"Ba": 1.18, "Pd": -2.19, "Al": 0.34}, "charges_of_unlike_sites_e": {"Al1": -0.38, "Al2": 0.7}, "mean_basin_volumes_Å3": {"Ba": 25.6, "Pd": 31.7, "Al": 18.3}}, "structure": {"cell": {"a": 4.456, "c": 11.301}, "sites": [["Ba", "2a", 0, 0, 0], ["Pd", "2a", 0, 0, 0.3677], ["Al", "2a", 0, 0, 0.6091], ["Al", "4b", 0, 0.5, 0.2524]], "relaxed_in": "r²SCAN", "starting_structure": "a calculated one from the Alexandria database"}, "ground_state": {"method": "r²SCAN", "program": "our DFT code", "energy_above_hull_meV_per_atom": 76, "magnetic_order": "none"}, "run_times": {"this_property": ["Our DFT code, r²SCAN single point with Bader charges (5 atoms, 864 k-points): 19 s on 4 vCPUs (AMD EPYC)."]}}